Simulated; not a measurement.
{"formula": "CoTa2O6", "space_group": "P321", "property": "orbital make-up of the electronic states", "method": {"name": "r²SCAN+U (U = 2.3 eV on Co), with Löwdin's projections of the states", "program": "our DFT code", "known_error": "In our tests on eleven compounds of Cr to Ni, VASP's U, which acts on other orbitals than our DFT code's, gave the d states 1 to 9 points more of the valence edge, in one made the lowest empty state another band's, and moved the d states' centre up by up to 0.4 eV and the anion's p down by up to 0.6 in the five where those were compared, while another choice of orbitals often changes a share by 10 to 60% of itself."}, "notes": ["Our DFT code projects the states on free atoms' orbitals, made orthogonal by Löwdin's method, and our own script averages over energy, so counts and shares are approximate.", "A shell's centre is the mean energy of the middle 80% of its filled states, over all its element's atoms, and its marks are the means around their 10% and 90% points. Its count includes its share of the bonds, so a formally empty shell has one too.", "What a shell has below the lowest energy that is counted, as in the 2s bands of N, O and F, is left out, so its count can be short.", "Energies are from the valence-band top, and states are counted down to −12 eV. A shell may have gaps between its marks, so its centre is a mean and needn't be a level. Weight in a distant band can pull a mark far out, and the centre too.", "The U lowers the filled states of the shell that it acts on and raises the empty ones, so these figures depend on its size.", "The shares of the highest filled and the lowest empty state are means over any states that are degenerate with them. Those within 0.3 eV can differ, since a flatter band nearby can outweigh that state.", "The rest of the states lies in shells that aren't named, such as most elements' outer s, or in no orbital, as between the atoms. Most metals' empty p shells aren't projected on, so their neighbours' counts and shares take in part of that weight.", "These states are calculated without spin–orbit coupling, which would split Ta 5d.", "The remaining notes are on the crystal's structure and ground state.", "In our tests on oxides, the gap in r²SCAN with a U missed measured ones by 0.5 eV on average, and was about as often too wide as too narrow.", "r²SCAN+U can choose the wrong magnetic order, or give one to a crystal that really has none."], "caution": "The crystal's structure or ground state is in some doubt; see the notes after the results.", "structure": {"cell": {"a": 8.715, "c": 4.56}, "sites": [["Co", "1a", 0, 0, 0], ["Co", "2d", "1/3", "2/3", 0.4943], ["Ta", "3e", 0.6394, 0, 0], ["Ta", "3f", 0.3054, 0, 0.5], ["O", "6g", 0.0992, 0.542, 0.7387], ["O", "6g", 0.1127, 0.8791, 0.7635], ["O", "6g", 0.2102, 0.7804, 0.2568]], "relaxed_in": "r²SCAN+U (U = 2.3 eV on Co)", "starting_structure": "a calculated one from the Alexandria database"}, "values": {"filled_shells": {"Co 3d": {"electrons_per_atom": 7.2, "centre_eV": -2.41, "lower_mark_eV": -5.3, "upper_mark_eV": -0.2}, "Ta 5d": {"electrons_per_atom": 2.3, "centre_eV": -4.51, "lower_mark_eV": -6.1, "upper_mark_eV": -1.9}, "O 2p": {"electrons_per_atom": 5.0, "centre_eV": -3.25, "lower_mark_eV": -5.7, "upper_mark_eV": -1.1}}, "shares_within_0.3_eV_of_the_valence_band_top_percent": {"Co 3d": 59, "O 2p": 36, "Ta 5d": 3, "the rest": 2}, "shares_within_0.3_eV_of_the_conduction_band_bottom_percent": {"Ta 5d": 62, "Co 3d": 27, "O 2p": 8, "the rest": 3}, "shares_of_the_highest_filled_state_percent": {"Co 3d": 67, "O 2p": 31, "Ta 5d": 1, "the rest": 1}, "shares_of_the_lowest_empty_state_percent": {"Ta 5d": 85, "O 2p": 9, "Co 3d": 1, "the rest": 5}, "other_spins_edge_below_the_valence_band_top_eV": 0.01, "other_spins_edge_above_the_conduction_band_bottom_eV": 0.01, "top_and_bottom_have_opposite_spins": true}, "ground_state": {"method": "r²SCAN+U", "program": "our DFT code", "energy_above_hull_meV_per_atom": 12, "magnetic_order": "ferrimagnetic", "kind_of_order_is_decided_in_this_method": false}, "notes_on_the_results": {"notes": ["The remaining notes are on the crystal's structure and ground state.", "The crystal lies 12 meV per atom above another structure of this formula, one from the Materials Project in space group P4_2/mnm.", "The magnetic order is undecided, since the lowest states are too close to rank with confidence.", "The electrons with a U may settle in several states, and this is the lowest that a search found in this cell."]}, "run_times": {"this_property": ["Our DFT code, r²SCAN+U single point with density of states (27 atoms, 96 k-points, 768-point k-mesh for the density of states, spin-polarised): 2.7 min on 16 vCPUs (AMD EPYC)."]}}